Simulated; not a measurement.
{"formula": "ZrTiB4", "space_group": "P6/mmm", "property": "electric field gradients and quadrupole couplings", "method": {"name": "r²SCAN", "program": "dft", "known_error": "In our tests on 74 crystals, 83 quadrupole couplings of various elements lay typically 10% from the measured ones, and within 25% four times in five, though small ones can be far off."}, "notes": ["The gradients are for atoms at rest. Vzz is the tensor's principal value of largest size. A coupling is the size of eQVzz/h, for the isotope's tabulated quadrupole moment Q (Stone, IAEA, INDC(NDS)-0833, 2021)."], "caution": "Some of these results are doubtful; see the notes after them.", "values": {"sites": {"Zr": {"Vzz_1e21_V_per_m2": 4.26, "asymmetry": 0.0, "isotope": "91Zr", "quadrupole_coupling_size_MHz": 18.1, "highest_NQR_line_MHz": 5.43}, "Ti": {"Vzz_1e21_V_per_m2": 1.66, "asymmetry": 0.0, "isotope": "49Ti", "quadrupole_coupling_size_MHz": 9.91, "highest_NQR_line_MHz": 2.12}, "B": {"Vzz_1e21_V_per_m2": 0.21, "asymmetry": 0.0, "Vzz_axis": "along c", "isotope": "11B", "quadrupole_coupling_size_MHz": 0.201, "highest_NQR_line_MHz": 0.101}}}, "structure": {"cell": {"a": 3.096, "c": 6.789}, "sites": [["Zr", "1a", 0, 0, 0], ["Ti", "1b", 0, 0, 0.5], ["B", "4h", "1/3", "2/3", 0.2665]], "relaxed_in": "r²SCAN", "starting_structure": "a calculated one from the Materials Project"}, "ground_state": {"method": "r²SCAN", "program": "dft", "energy_above_hull_meV_per_atom": 19, "magnetic_order": "none"}, "notes_on_the_results": {"notes": ["By Löwdin's projections, B's p orbital along the axis of Vzz holds 0.92 electrons, and the two across it 0.86 each on average. These counts move charge from anions to cations, so they compare only between sites with like neighbours, and to about 0.03 electron. In our tests an imbalance of under 0.2 electron followed the gradient poorly.", "At Zr and Ti, a coarser mesh of k-points may change the gradient by up to a quarter, or by 0.04 × 10²¹ V/m² where it is small."]}, "run_times": {"this_property": ["r²SCAN single point with electric field gradients, 2 runs (6 atoms): 10 s (4,410 k-points) and 15 s (8,112 k-points) on 4 vCPUs (AMD EPYC).", "r²SCAN single point (6 atoms, 2,048 k-points): 8 s on 4 vCPUs (AMD EPYC).", "Together these used 2.2 vCPU-minutes."]}}